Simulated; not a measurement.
{"formula": "Li4Ge9O20", "space_group": "C2", "property": "refractive index and optical absorption", "method": {"name": "r²SCAN by independent particles, moved to HSE06's gap, without excitons, local fields, phonons or spin–orbit coupling", "program": "dft", "known_error": "In our tests on 54 crystals with direct gaps over 1.2 eV, it missed the refractive index measured below the gap by 3% on average, while Abbe numbers were about a quarter too high, and absorption near the edge was often only half the measured."}, "notes": ["The remaining notes are on the crystal's structure and ground state.", "The gap in r²SCAN is typically 20 to 30% too narrow, by our tests."], "values": {"refractive_index_at_long_wavelengths": 1.75, "electronic_permittivity": 3.05, "refractive_index_at_589_nm": 1.77, "refractive_index_at_589_nm_by_polarisation": {"at 37° from a": 1.75, "along b": 1.76, "at 38° from c": 1.79}, "birefringence_at_long_wavelengths": 0.034, "birefringence_at_589_nm": 0.035, "abbe_number": 52, "onset_of_direct_absorption_at_1_per_μm_eV": 5.45, "onset_above_band_gap_eV": 0.34, "onset_of_direct_absorption_at_10_per_μm_eV": 6.16, "direct_absorption_at_589_nm_per_μm": 0, "efficiency_of_an_ideal_solar_cell_0.5_μm_thick_by_direct_absorption_percent": 0.0}, "structure": {"cell": {"a": 12.392, "b": 7.943, "c": 7.509, "beta": 90.58}, "sites": [["Li", "2a", 0, 0, 0], ["Li", "2a", 0, 0.3835, 0], ["Li", "4c", 0.1944, 0.7973, 0.6237], ["Ge", "2b", 0, 0.4357, 0.5], ["Ge", "4c", 0.0957, 0.0872, 0.3312], ["Ge", "4c", 0.0989, 0.6861, 0.24], ["Ge", "4c", 0.1525, 0.1644, 0.707], ["Ge", "4c", 0.2368, 0.5103, 0.9516], ["O", "4c", 0.0077, 0.1995, 0.7838], ["O", "4c", 0.0144, 0.5761, 0.6797], ["O", "4c", 0.0677, 0.8959, 0.2002], ["O", "4c", 0.1114, 0.9967, 0.5435], ["O", "4c", 0.1127, 0.5862, 0.0327], ["O", "4c", 0.1169, 0.3077, 0.4958], ["O", "4c", 0.1727, 0.9882, 0.8698], ["O", "4c", 0.1968, 0.3129, 0.8795], ["O", "4c", 0.2063, 0.6624, 0.3886], ["O", "4c", 0.221, 0.1379, 0.2282]], "relaxed_in": "r²SCAN", "starting_structure": "a calculated one from the Materials Project"}, "ground_state": {"method": "r²SCAN", "program": "dft", "energy_above_hull_meV_per_atom": 32, "magnetic_order": "none"}, "notes_on_the_results": {"notes": ["Every transition is moved up by 1.21 eV, which makes the least direct gap 5.13 eV, as in HSE06. The band gap in HSE06 is 5.10 eV, and without phonons nothing is absorbed between the two.", "The transition across r²SCAN's least direct gap, at Γ, is weak: its Kane energy 2|p|²/m is 0.03 eV, as a mean over polarisations. The first transition at that point whose mean Kane energy is 1 eV or more lies 0.31 eV higher.", "Direct absorption that is under 1 per μm, but can still matter in a thick piece, begins at the least direct gap of 5.13 eV.", "Some polarisation reaches 1 per μm at 5.42 eV, and at 5.56 eV all of them do, a spread of 0.15 eV. The first polarisation lies at 16° from a and the last at 16° from c, 58° apart.", "Up to 12 eV, the mean ε₂, smoothed by 0.1 eV, has a peak of 2.3 at 9.2 eV.", "The onsets share the error of HSE06's gap. In our tests on crystals other than halides to which it gave 4 to 6 eV, HSE06 missed 14 measured band gaps by 0.4 eV on average, nearly always too narrow, and 28 edges of absorption by as much, either way."]}, "run_times": {"this_property": ["HSE06 single point with band energies (33 atoms, 18 k-points, bands at 4 k-points): 37 s on 16 vCPUs (AMD EPYC).", "r²SCAN single point with independent-particle optics (33 atoms, 48 k-points, 215 bands, k·p interpolation between the k-points): 42 s on 16 vCPUs (AMD EPYC).", "r²SCAN single point with independent-particle optics (33 atoms, 48 k-points, 1 k-point for the optics, 53 empty bands): 23 s on 16 vCPUs (AMD EPYC).", "Together these used 27 vCPU-minutes."]}}